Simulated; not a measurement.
{"formula": "Ta2WMo6", "space_group": "C2/m", "property": "orbital make-up of the electronic states", "method": {"name": "r²SCAN, with Löwdin's projections of the states", "program": "our DFT code", "known_error": "In our tests on 61 crystals, our DFT code and VASP agreed within 0.05 eV on a centre and 1 point on a share nine times in ten, but another choice of orbitals often changes a share by 10 to 60% of itself, and typically moves a centre by 0.1 eV, or by 0.3 for an early metal's d and 0.7 for a metal's p."}, "notes": ["Our DFT code projects the states on free atoms' orbitals, made orthogonal by Löwdin's method, and our own script averages over energy, so counts and shares are approximate.", "A shell's centre is the mean energy of the middle 80% of its filled states, over all its element's atoms, and its marks are the means around their 10% and 90% points. Its count includes its share of the bonds, so a formally empty shell has one too.", "Energies are from the Fermi level, and states are counted down to −17 eV. A shell may have gaps between its marks, so its centre is a mean and needn't be a level. Weight in a distant band can pull a mark far out, and the centre too.", "Densities of states are of both spins, and are converged to about 5%, except beside narrow peaks and in dips. Those at the Fermi level are averaged over about 0.1 eV, so beside a steep edge they take in its tail.", "The rest of the states lies in shells that aren't named, such as most elements' outer s, or in no orbital, as between the atoms. Most metals' empty p shells aren't projected on, so their neighbours' counts and shares take in part of that weight.", "These states are calculated without spin–orbit coupling, which would split Ta 5d and W 5d."], "values": {"filled_shells": {"Ta 5d": {"electrons_per_atom": 3.9, "centre_eV": -2.53, "lower_mark_eV": -4.5, "upper_mark_eV": -0.8}, "W 5d": {"electrons_per_atom": 4.9, "centre_eV": -2.72, "lower_mark_eV": -4.6, "upper_mark_eV": -1.0}, "Mo 4d": {"electrons_per_atom": 5.2, "centre_eV": -2.68, "lower_mark_eV": -4.6, "upper_mark_eV": -1.0}}, "states_at_the_fermi_level_per_eV_per_atom": 0.46, "mean_states_per_eV_per_atom_in_ranges_from_the_fermi_level": {"−1.5 to 0 eV": 0.85, "−0.3 to 0 eV": 0.45, "0 to 0.3 eV": 0.48, "0 to 1.5 eV": 0.69}, "shares_at_the_fermi_level_percent": {"Mo 4d": 56, "Ta 5d": 20, "W 5d": 7, "the rest": 17}, "states_at_the_fermi_level_per_eV_per_atom_of_its_element": {"Ta 5d": 0.42, "W 5d": 0.3, "Mo 4d": 0.38}}, "structure": {"cell": {"a": 13.158, "b": 4.489, "c": 5.276, "beta": 111.39}, "sites": [["Ta", "4i", 0.1132, 0, 0.5595], ["W", "2a", 0, 0, 0], ["Mo", "4i", 0.2226, 0, 0.117], ["Mo", "4i", 0.3338, 0, 0.6711], ["Mo", "4i", 0.4457, 0, 0.2221]], "relaxed_in": "r²SCAN", "starting_structure": "a calculated one from the Alexandria database"}, "ground_state": {"method": "r²SCAN", "program": "our DFT code", "energy_above_hull_meV_per_atom": 28, "magnetic_order": "none"}, "notes_on_the_results": {"notes": ["Within 1.5 eV of the Fermi level the density of states, per eV and atom and averaged over about 0.1 eV, is highest (1.65) at the lower end of that range. Within 1.5 eV of the Fermi level it is lowest (0.39) at −0.35 eV."]}, "run_times": {"this_property": ["Our DFT code, r²SCAN single point with density of states (9 atoms, 567 k-points, 3,584-point k-mesh for the density of states): 56 s on 16 vCPUs (AMD EPYC)."]}}